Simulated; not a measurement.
{"film": "Rh", "face": "Rh(111)", "precursor": "Rh(C2H4)2(acac)", "co_reactants": ["chd"], "abbreviations": {"Hacac": "acetylacetone (enol), C5H8O2", "acac": "acetylacetonate, C5H7O2", "chd": "1,3-cyclohexadiene, C6H8", "C6H6": "benzene, C6H6"}, "about": "A calculated cycle of thermal atomic layer deposition (ALD), in growth on one face of the film itself, so it says nothing of nucleation on another material. Its values are calculated, and use a measurement only where they say so. The precursor and the process may never have been tried, and volatility wasn't calculated. * marks an adsorbed species, (g) a gas and (s) a solid. Formulas show which atoms are joined, and no multiple bonds.", "caveat": "In rev-vdW-DF2's tests of this slab with Cl, CO and an adatom, a finer k-mesh than the energies' moved an energy of adsorption by up to 0.01 eV (0.6%), a wider cell (where the site was the same) by 0.04 eV (2.1%), and more held layers by 0.06 eV (3.0%), where the percentages are of those energies' mean size. The clean slab has no moment in rev-vdW-DF2, but r²SCAN+rVV10 has a magnetic state that is 3 meV an atom lower, which isn't used.", "series": ["Thermal ALD on Rh(111) with chd, in which the metal's precursor changes", "Thermal ALD on Rh(111) from Rh(C2H4)2(acac), in which the co-reactant changes", "Thermal ALD from Rh(C2H4)2(acac) and chd, in which the film or its face changes"], "conditions": "Rh(C2H4)2(acac) at 10 Pa for 2 s, then chd at 100 Pa for 10 s, each followed by 5 s in vacuum.", "method": {"slab": "The slab was cut from the crystal at rev-vdW-DF2's lattice (a = 3.811 Å), and is 6.6 Å thick, with its lowest 50% of atoms held.", "dft": "Plane-wave PAW DFT in our DFT code. Each adsorbed fragment and each step was calculated alone on a slab about 11 to 14 Å wide. Learned potentials proposed poses and paths, and rev-vdW-DF2 gave the structures and the adsorbates' harmonic vibrations. r²SCAN+rVV10, optB88-vdW and RPBE are single points on those. optB88-vdW is close kin to rev-vdW-DF2, so their agreement shows little. RPBE has no dispersion, and can leave a molecule unbound on those structures, which acts as a false barrier to its landing, so its kinetics means little for bulky precursors.", "network": "The steps were listed by rule: the loss of each ligand, the scissions of small fragments, chosen transfers of H and of ligands, and the ways to volatile products. A step outside that list may be faster. A metal complex or silane that any of our cycles doses is taken only in the pose in which it lands, even where a step makes it on the face. Some have a form that is lower by 0.2 to about 2 eV, so such a step can be far too slow. A larger ligand breaks down only by the one or two routes that a rough search with the learned potential PET-MAD found easiest, and takes H in one order. That choice matters: for one Ru precursor, adding other cycles' carbon fragments cut the growth 7 to 600 times, and the precursor's own deposition thousands of times.", "rates": "Harmonic transition-state theory, on the adsorbates' own modes less a saddle's lowest, with those under 50 cm⁻¹ raised to that, and ideal gases with their full entropy. There's no tunnelling, and equivalent paths count once. Diffusion and a molecule's landing in its adsorbed state are assumed to have no barrier. An atom joins or leaves a solid, with no barrier, as a bare adatom. On a flat face a lone one usually lies well above the solid, so the last ligand may leave more easily at a real step or island. A metal atom can also do so with one of the face's O, as at a kink, and in a further run with one halogen. Either can give etching, which may or may not be real. Where DFT's layers of a compound film's own elements, or of Al or Zn, gather into islands, atoms also pass straight between those and the solids, which can speed etching as well as growth, though a step's values are a lone adatom's. Other atoms first have to leave theirs.", "simulation": "Our own mean-field rate equations, with 15 sites a nm² and nothing fitted to measurements, ran from the clean face for up to 100 cycles. Residues can go on building up for thousands, so even a growth that isn't marked as still changing may later fall, or stop. By-products never return, one with a metal, Si or B but no C or H leaves no faster than its vapour pressure in that functional allows (where it isn't also a reactant, and the calculated solids and 100 Pa of O2 can make it up; RPBE's is often many powers of ten above the others', and can give false etching), and the face keeps its structure. In a cycle, residues stay on top and block the face, and a solid that their chemical potentials favour is only noted. The precursor was also run by itself, on the steps that all its cycles on this face share, and once more with its metal's carbides, nitrides, oxides and phosphides free to grow and one atomic layer of the film within reach. Any carbon of its own can also become graphite, with no barrier, in a third such run, and in no other. In those three its own O, and its N except on a nitride, are crowded as its other fragments are. No other solid has a surface of its own, so the model can miss the growth of an oxide that ends a real window. The cycles ended sooner only where they repeated exactly, or were very slow to integrate. Any others are marked as still changing if their deposit varied by over 5% plus 0.005 atoms a nm² in the last 30, unless they swing. A swing's mean can depend on the time steps. Bare foreign adatoms that are under 1e-20 a site name no solid, unless the face also holds islands of them, or bare carbon chains.", "crowding": "A fragment's binding weakens as in DFT's layers of it, or of one with the same two or more atoms other than H, and steeply beyond the densest, which a small cell can make too sharp for a large ligand. Any other, and NH3, is raised by the layer's spreading pressure times its van der Waals footprint, and if it's volatile by at most its binding. Any attraction in DFT's layers is left out, unless single atoms gather into islands. A gas with a calculated vapour pressure counts as volatile above 1e-4 Pa, a sharp switch that can itself start or stop the growth. Only this cycle's own layers lend their curves, so another cycle on this face may crowd the same fragment differently. A molecule that may lie on top of the layer takes almost no room, so one that evaporates slowly can pile up past a layer. A metal complex's saddle is raised as its reactants are, and any other by the mean of its two sides. There are no hydrogen bonds between unlike species, so NH3 and H2O are hindered too much. In 5678 of our rev-vdW-DF2 calculations of a fragment or a saddle in a layer of another, made after this rule was chosen, the mean rise was 0.52 eV, and 0.80 eV by this rule, whose mean error was 0.50 eV (77% of the rises' mean size). 40% of those layers were of O, CO, Cl or F, and 75% on pure metals. A full layer can jam, since a step's products need their whole size in it, which can give a false lack of growth. Growth can be very sensitive to those sizes: making one residue 7% smaller cut one cycle's a hundredfold, and giving fragments that differ only in H their own sizes, in place of one, moved some onsets by over 200 K, in several functionals alike. The model also assumes that H crowds only H, that bare metal atoms crowd only each other, that a co-reactant's own O, N, halogen, Si, B, Al or Zn species crowd only each other (but for O beside a halide or oxide precursor), and that all the rest crowd each other. In DFT's layers those groups do crowd each other. The assumption stands in for a real layer's defects and for reactions on top of it, so the groups' amounts can add up to more than a real face holds. One further run has a single group. Where a layer was calculated in two cells, and its lone fragment binds more strongly in the wider one than in the narrower, that gain is left out, as is any smaller repulsion."}, "checks_against_measurements": ["This model missed our pass mark against published processes (70% of each outcome right, and temperatures within 50 K, better than guessing their median and 75% in order). So did an earlier version, whose cases guided its changes. It ran at its own doses, on flat faces, and is fitted to no case, but wasn't built blind to any. Growth counted, self-limited or not, at any temperature that the paper tried, unless one foreign solid stayed favoured. The figures are rev-vdW-DF2's. Its new cases are too few for a pass. Of 6 processes that grew the metal, it grew it in 3, but all of those are just old cases with one more dose. In 6 that grew an oxide or a nitride, it grew no metal, but nothing else either. For 7 precursors, its temperatures of decomposition were a mean 219 K from the published ones (42% of the absolute temperature; +162 K with its sign), or 120 K (23%; +40 K) if their carbon can become graphite, against 85 K for guessing their median. Many of the published ones are only upper bounds, and one is disputed. On the old cases, which are no test of the changes, it grew the metal in 19 of the 24 that did (RPBE in 4, and rev-vdW-DF2 in 2 if every adsorbate crowds every other), and wrongly in 3 of the 11 that didn't. It was off by 78 K (16%; +58 K) in 18 lowest reported temperatures of growth, against 47 K for guessing, and by 267 K (50%; +255 K) in 8 of decomposition, or 126 K (24%; +37 K) with graphite, against 86 K. Temperatures outside 50 to 650 °C count as those ends, and without graphite 9 of the 15 precursors didn't decompose below 650 °C. Most of the processes that grew the metal burn the ligands of Ru, Rh or Ir, and none confirms the model's growth from a chloride, or of a silicide or an aluminide.", "Against the tabulated enthalpies of 26 whole reactions of 12 precursors (halides, carbonyls and RuO₄), for each molecule of precursor, the mean absolute error was 1.57 eV (47% of the mean size) in rev-vdW-DF2, 1.59 (47%) in r²SCAN+rVV10, 1.94 (57%) in optB88-vdW and 1.76 (52%) in RPBE. Every one was too far uphill in every method, so the methods' spread doesn't show this error. VASP repeated three of them in all but RPBE, and was a further 0.05 to 0.36 eV uphill (2% to 13% of the error). In rev-vdW-DF2, 93 differences between them of over 0.3 eV (5.1 on average) were 15% off, and 95% had the right sign. So rev-vdW-DF2 missed our pass mark (0.5 eV and 15%). For 3 that burn two precursors' ligands, the mean absolute error was 5.53 eV (8.9% of the mean size) in rev-vdW-DF2, 4.46 (7.1%) in r²SCAN+rVV10, 5.67 (9.1%) in optB88-vdW and 4.88 (7.8%) in RPBE. So rev-vdW-DF2 missed our pass mark (the same).", "Against 15 barriers of small molecules on Ru, Rh, Ir and NiAl, derived from measurements (three are those of functionals that match molecular beams, one of them RPBE), the mean absolute error was 0.41 eV (46% of the mean size) in rev-vdW-DF2, 0.50 (55%) in r²SCAN+rVV10, 0.35 (39%) in optB88-vdW and 0.16 (18%) in RPBE. On average rev-vdW-DF2 put the 7 from the gas 0.56 eV (77%) too low, the 5 splittings on the surface 0.29 eV (31%) too low and the 3 recombinations 0.28 eV (22%) too high. In rev-vdW-DF2, 29 differences between them of over 0.2 eV (0.87 on average) were 58% off, and 86% had the right sign. So rev-vdW-DF2 missed our pass mark (0.2 eV and 25%, with differences under 50% off and 85% right in sign). RPBE met it. Trends between faces are barely tested. No measured case had a halogen, a precursor or a large ligand, or was on Mo or a silicide.", "Against 9 binding energies of H, O and small molecules on Ru, Rh and Ir, derived from measurements, the mean absolute error was 0.33 eV (29% of the mean size) in rev-vdW-DF2, 0.49 (43%) in r²SCAN+rVV10, 0.33 (29%) in optB88-vdW and 0.29 (25%) in RPBE. In rev-vdW-DF2, all of them were too strong. RPBE's error is mostly that of NH₃ and two alkanes, which it binds too weakly or not at all. In rev-vdW-DF2, 7 differences between them of over 0.2 eV (0.61 on average) were 25% off, and 100% had the right sign. So rev-vdW-DF2 missed our pass mark (0.2 eV and 25%, with differences under 50% off and 85% right in sign). Trends between faces are barely tested. No measured case had a halogen, a precursor or a large ligand, or was on Mo or a compound."], "this_network": {"fragments": 83, "steps": {"with a saddle": 110, "with an estimated top": 1}, "layers": 12}, "how_steps_are_given": "Each functional's list is the reaction energy and the barrier (electronic, in eV), and log10 of the rate constant per second at 200, 300 and 400 °C. All are for the bare face, and count from reactants that lie apart, so crowding changes them. A rate is the constant times each reactant's coverage, and a landing's is for one site at its dose's pressure. The bonds and the prefactor are rev-vdW-DF2's, and the prefactor goes with the electronic barrier at 300 °C. The lists of fastest steps rank only scissions, chosen transfers and desorption, and not additions or most other reverse steps, which may be faster.", "cycle": {"simulation": "rev-vdW-DF2's at 200 °C", "outcome": "self-limited growth, with solid C favoured", "its last cycle's balance for each Rh atom, to two figures, without traces but with side reactions, which an endless supply of gas can make huge": "Rh(C2H4)2(acac)(g) + 6.7e+07 chd(g) → Rh(s) + 14 cyclo[CH2CH2CH2CH2CHCH](g) + 6.7e+07 C6H6(g) + 2 C2H4(g) + 2 CO(g) + 6.7e+07 H2(g) + 0.27 CH4(g)", "route": "One closed route along that cycle's net flows, for one unit of Rh. Others run beside it, so its net reaction needn't be the balance.", "net": {"reaction": "Rh(C2H4)2(acac)(g) + 3/4 chd(g) → Rh(s) + 5/4 C6H6(g) + 2 C2H4(g) + 2 CO(g) + 11/4 H2(g)", "electronic energy, and free energy at 200, 300 and 400 °C with each gas at 1 bar, in eV": {"rev-vdW-DF2": [3.16, -1.81, -2.67, -3.53], "r²SCAN+rVV10": [3.77, -1.2, -2.07, -2.93], "optB88-vdW": [3.02, -1.94, -2.81, -3.67], "RPBE": [2.32, -2.65, -3.52, -4.38]}, "agreement": "The functionals agree on the sign at 300 °C, where they differ by up to 1.45 eV, or 52% of its mean size.", "by_other_methods": {"about": "Enthalpy at 298 K, partly from measurement. The gases and the solid's free atoms are in each method, in Gaussians, with rev-vdW-DF2's vibrations. The atoms condense by their elements' measured enthalpies of sublimation (CRC Handbook, 2000), and a compound forms from its elements in rev-vdW-DF2. It has no spin–orbit coupling, whose lowering of a heavy atom would put deposition further downhill. No rate or simulation uses it. Against the tabulated enthalpies of 12 reductions of gaseous halides and oxides by H₂, the mean absolute error was 0.46 eV (20% of the mean size) in ωB97M-V, 0.55 (23%) in ωB97M(2) and 0.35 (15%) in CCSD(T). So ωB97M-V missed our pass mark (0.5 eV and 15%). On the 26 reactions by which the slabs' methods were checked, the mean absolute error was 0.72 eV (21% of the mean size) in ωB97M-V, 0.85 (25%) in ωB97M(2) and 0.32 (9.4%) in CCSD(T). On the 3 that burn ligands, the mean absolute error was 1.68 eV (2.7% of the mean size) in ωB97M-V, 1.68 (2.7%) in ωB97M(2) and 0.32 (2.1%) in CCSD(T) (on the 1 that gave a value). No scored case had Rh or Ir.", "enthalpy_at_25_°C_eV": {"CCSD(T)": 1.64, "ωB97M-V": 1.46, "ωB97M(2)": 1.9}}}, "doses": [{"dose": "Rh(C2H4)2(acac)", "sum": "Rh(C2H4)2(acac)(g) → Rh(s) + 1/2 CCHCHCCHC* + 2 C2H4(g) + 2 CO(g) + 11/4 H2(g)", "steps": [{"step": "Rh(C2H4)2(acac)(g) → Rh(C2H4)2(acac)*", "rev-vdW-DF2": [-2.46, 0.0, 3.7, 3.7, 3.6], "r²SCAN+rVV10": [-3.12, 0.0, 3.7, 3.7, 3.6], "optB88-vdW": [-2.48, 0.0, 3.7, 3.7, 3.6], "RPBE": [0.47, 0.47, -8.3, -7.4, -6.8]}, {"step": "Rh(C2H4)2(acac)* → Rh(CH3C(O)CHC(CH2)O)(C2H4)2* + H*", "rev-vdW-DF2": [-0.34, 0.45, 9.5, 10.1, 10.5], "r²SCAN+rVV10": [-0.42, 0.39, 10.1, 10.6, 10.9], "optB88-vdW": [-0.22, 0.54, 8.4, 9.2, 9.8], "RPBE": [-0.2, 0.55, 8.3, 9.1, 9.7], "bonds_at_the_saddle": "C–H 1.40 Å", "log10_prefactor": 14.0}, {"step": "Rh(CH3C(O)CHC(CH2)O)(C2H4)2* → Rh(C2H4)2* + CH3C(O)CHC(CH2)O*", "rev-vdW-DF2": [0.05, 0.43, 9.0, 9.8, 10.4], "r²SCAN+rVV10": [0.03, 0.37, 9.6, 10.3, 10.8], "optB88-vdW": [0.04, 0.36, 9.7, 10.4, 10.9], "RPBE": [-0.23, 0.31, 10.2, 10.8, 11.2], "bonds_at_the_saddle": "Rh–O 2.47 Å", "log10_prefactor": 13.6}, {"step": "CH3C(O)CHC(CH2)O* → CH2C(O)CHC(CH2)O* + H*", "rev-vdW-DF2": [-0.4, 0.26, 10.7, 10.9, 11.1], "r²SCAN+rVV10": [-0.52, 0.2, 11.3, 11.4, 11.6], "optB88-vdW": [-0.29, 0.39, 9.3, 9.8, 10.2], "RPBE": [-0.12, 0.52, 7.9, 8.7, 9.2], "bonds_at_the_saddle": "C–H 1.44 Å", "log10_prefactor": 13.2}, {"step": "CH2C(O)CHC(CH2)O* → CH2C(O)CHC(CH)O* + H*", "rev-vdW-DF2": [0.54, 1.13, 3.2, 5.1, 6.4], "r²SCAN+rVV10": [0.63, 1.24, 2.0, 4.1, 5.5], "optB88-vdW": [0.62, 1.2, 2.4, 4.4, 5.8], "RPBE": [0.38, 0.99, 4.7, 6.3, 7.4], "bonds_at_the_saddle": "C–H 1.58 Å", "log10_prefactor": 15.0}, {"step": "CH2C(O)CHC(CH)O* → CH2C(O)CHCO* + CH*", "rev-vdW-DF2": [-0.68, 0.52, 7.8, 8.7, 9.4], "r²SCAN+rVV10": [-0.86, 0.52, 7.8, 8.7, 9.4], "optB88-vdW": [-0.59, 0.6, 7.0, 8.1, 8.8], "RPBE": [-0.45, 0.65, 6.4, 7.6, 8.4], "bonds_at_the_saddle": "C–C 1.82 Å", "log10_prefactor": 13.3}, {"step": "Rh(C2H4)2* → Rh(C2H4)* + C2H4*", "rev-vdW-DF2": [-0.11, 0.09, 11.3, 11.4, 11.5], "r²SCAN+rVV10": [-0.08, 0.11, 11.2, 11.4, 11.5], "optB88-vdW": [-0.11, 0.11, 11.2, 11.3, 11.4], "RPBE": [-0.23, 0.16, 10.7, 10.9, 11.1], "bonds_at_the_saddle": "Rh–C 2.60 Å", "log10_prefactor": 12.3}, {"step": "CH2C(O)CHCO* → CH2C(CH)O* + CO*", "rev-vdW-DF2": [-0.26, 0.82, 5.4, 6.9, 7.9], "r²SCAN+rVV10": [-0.28, 0.91, 4.4, 6.1, 7.3], "optB88-vdW": [-0.23, 0.81, 5.5, 7.0, 8.0], "RPBE": [-0.44, 0.6, 7.7, 8.8, 9.6], "bonds_at_the_saddle": "C–C 1.83 Å", "log10_prefactor": 14.1}, {"step": "CH2C(CH)O* → CH2C(C)O* + H*", "rev-vdW-DF2": [-0.1, 0.45, 10.3, 10.9, 11.4], "r²SCAN+rVV10": [-0.17, 0.56, 9.1, 10.0, 10.6], "optB88-vdW": [-0.02, 0.47, 10.1, 10.8, 11.3], "RPBE": [-0.04, 0.23, 12.6, 12.9, 13.1], "bonds_at_the_saddle": "C–H 1.55 Å", "log10_prefactor": 14.9}, {"step": "CH2C(C)O* → CH2CO* + C*", "rev-vdW-DF2": [-0.29, 0.55, 8.4, 9.3, 10.0], "r²SCAN+rVV10": [-0.39, 0.65, 7.3, 8.5, 9.3], "optB88-vdW": [-0.27, 0.54, 8.5, 9.4, 10.1], "RPBE": [-0.27, 0.39, 10.1, 10.8, 11.2], "bonds_at_the_saddle": "C–C 1.99 Å", "log10_prefactor": 14.2}, {"step": "Rh(C2H4)* → Rh* + C2H4*", "rev-vdW-DF2": [0.35, 0.52, 6.8, 7.7, 8.4], "r²SCAN+rVV10": [0.32, 0.46, 7.4, 8.2, 8.8], "optB88-vdW": [0.35, 0.52, 6.7, 7.7, 8.3], "RPBE": [0.61, 0.83, 3.4, 4.9, 6.0], "bonds_at_the_saddle": "Rh–C 2.78 Å", "log10_prefactor": 12.3}, {"step": "CH2CO* → CHCO* + H*", "rev-vdW-DF2": [-0.17, 0.5, 9.6, 10.3, 10.8], "r²SCAN+rVV10": [-0.14, 0.56, 8.9, 9.7, 10.3], "optB88-vdW": [-0.12, 0.55, 9.0, 9.8, 10.4], "RPBE": [-0.26, 0.4, 10.6, 11.2, 11.6], "bonds_at_the_saddle": "C–H 1.54 Å", "log10_prefactor": 14.7}, {"step": "CHCO* → CO* + CH*", "rev-vdW-DF2": [-1.19, 0.24, 11.0, 11.4, 11.7], "r²SCAN+rVV10": [-1.33, 0.2, 11.4, 11.8, 12.0], "optB88-vdW": [-1.13, 0.32, 10.1, 10.7, 11.0], "RPBE": [-1.11, 0.31, 10.2, 10.8, 11.1], "bonds_at_the_saddle": "C–C 1.59 Å", "log10_prefactor": 13.5}, {"step": "C2H4* → C2H4(g)", "times": "2", "rev-vdW-DF2": [1.26, 1.26, 3.3, 5.4, 6.9], "r²SCAN+rVV10": [1.49, 1.49, 0.7, 3.3, 5.1], "optB88-vdW": [1.23, 1.23, 3.6, 5.7, 7.2], "RPBE": [0.51, 0.51, 11.2, 12.0, 12.5], "log10_prefactor": 16.5}, {"step": "CO* → CO(g)", "times": "2", "rev-vdW-DF2": [2.1, 2.1, -5.7, -1.9, 0.7], "r²SCAN+rVV10": [2.3, 2.3, -7.8, -3.7, -0.8], "optB88-vdW": [2.0, 2.0, -4.6, -1.0, 1.5], "RPBE": [1.58, 1.58, -0.2, 2.7, 4.6], "log10_prefactor": 16.6}, {"step": "2 CH* → C2H2*", "times": "1/2", "rev-vdW-DF2": [0.46, 1.14, 0.6, 2.8, 4.3], "r²SCAN+rVV10": [0.57, 1.21, -0.1, 2.1, 3.7], "optB88-vdW": [0.4, 1.13, 0.7, 2.9, 4.4], "RPBE": [0.4, 1.13, 0.8, 2.9, 4.4], "bonds_at_the_saddle": "C–C 2.31 Å", "log10_prefactor": 12.8}, {"step": "C2H2* → CHC* + H*", "times": "1/2", "rev-vdW-DF2": [0.27, 0.97, 4.6, 6.2, 7.3], "r²SCAN+rVV10": [0.17, 0.93, 5.1, 6.6, 7.7], "optB88-vdW": [0.4, 1.09, 3.3, 5.1, 6.4], "RPBE": [0.39, 1.09, 3.3, 5.1, 6.4], "bonds_at_the_saddle": "C–H 1.61 Å", "log10_prefactor": 14.7}, {"step": "CHC* + CH* → CHCHC*", "times": "1/2", "rev-vdW-DF2": [0.07, 1.21, 0.1, 2.3, 3.9], "r²SCAN+rVV10": [0.16, 1.35, -1.4, 1.2, 2.9], "optB88-vdW": [0.0, 1.17, 0.5, 2.7, 4.2], "RPBE": [0.01, 1.19, 0.3, 2.5, 4.1], "bonds_at_the_saddle": "C–C 2.00 Å", "log10_prefactor": 13.0}, {"step": "CHCHC* + C* → CCHCHC*", "times": "1/2", "rev-vdW-DF2": [-0.54, 0.99, 2.3, 4.2, 5.5], "r²SCAN+rVV10": [-0.39, 1.15, 0.7, 2.8, 4.3], "optB88-vdW": [-0.56, 1.0, 2.2, 4.1, 5.4], "RPBE": [-0.59, 0.99, 2.4, 4.2, 5.5], "bonds_at_the_saddle": "C–C 2.08 Å", "log10_prefactor": 12.9}, {"step": "CCHCHC* + CH* → CHCCHCHC*", "times": "1/2", "rev-vdW-DF2": [0.42, 1.25, -0.3, 2.0, 3.7], "r²SCAN+rVV10": [0.61, 1.41, -2.0, 0.6, 2.5], "optB88-vdW": [0.27, 1.16, 0.6, 2.8, 4.4], "RPBE": [0.22, 1.1, 1.2, 3.3, 4.8], "bonds_at_the_saddle": "C–C 2.35 Å", "log10_prefactor": 13.0}, {"step": "CHCCHCHC* + C* → CCHCHCCHC*", "times": "1/2", "rev-vdW-DF2": [-0.24, 1.1, 1.0, 3.1, 4.5], "r²SCAN+rVV10": [-0.23, 1.2, -0.1, 2.2, 3.8], "optB88-vdW": [-0.16, 1.07, 1.3, 3.3, 4.7], "RPBE": [-0.08, 1.08, 1.2, 3.2, 4.7], "bonds_at_the_saddle": "C–C 2.15 Å", "log10_prefactor": 12.7}, {"step": "2 H* → H2*, with no saddle by assumption", "times": "11/4", "note": "Many starts of H2* fell apart as they relaxed on the learned potential PET-MAD, so the simulation lets it split and rejoin with no saddle, beside any path that has one. DFT didn't test that.", "reaction_energy_eV": {"rev-vdW-DF2": 0.57, "r²SCAN+rVV10": 0.62, "optB88-vdW": 0.53, "RPBE": 0.53}}, {"step": "H2* → H2(g)", "times": "11/4", "rev-vdW-DF2": [0.47, 0.47, 9.4, 10.2, 10.7], "r²SCAN+rVV10": [0.65, 0.65, 7.4, 8.6, 9.3], "optB88-vdW": [0.39, 0.39, 10.3, 10.9, 11.3], "RPBE": [0.22, 0.22, 12.0, 12.3, 12.6], "log10_prefactor": 14.3}, {"step": "Rh* → Rh(s)", "reaction_energy_eV": {"rev-vdW-DF2": -1.55, "r²SCAN+rVV10": -1.62, "optB88-vdW": -1.47, "RPBE": -1.36}}]}, {"dose": "chd", "sum": "3/4 chd(g) + 1/2 CCHCHCCHC* → 5/4 C6H6(g)", "steps": [{"step": "chd(g) → chd*", "times": "3/4", "rev-vdW-DF2": [-2.4, 0.0, 5.0, 4.9, 4.9], "r²SCAN+rVV10": [-2.81, 0.0, 5.0, 4.9, 4.9], "optB88-vdW": [-2.3, 0.0, 5.0, 4.9, 4.9], "RPBE": [-0.7, 0.0, 5.0, 4.9, 4.9]}, {"step": "chd* → cyclo[CH2CHCHCHCHCH]* + H*", "times": "3/4", "rev-vdW-DF2": [-0.62, 0.29, 10.2, 10.7, 11.1], "r²SCAN+rVV10": [-0.73, 0.28, 10.3, 10.8, 11.1], "optB88-vdW": [-0.52, 0.32, 9.9, 10.4, 10.8], "RPBE": [-0.45, 0.31, 10.0, 10.5, 10.9], "bonds_at_the_saddle": "C–H 1.14 Å", "log10_prefactor": 13.3}, {"step": "cyclo[CH2CHCHCHCHCH]* → C6H6* + H*", "times": "3/4", "rev-vdW-DF2": [-0.6, 0.34, 10.4, 10.8, 11.2], "r²SCAN+rVV10": [-0.66, 0.33, 10.4, 10.9, 11.2], "optB88-vdW": [-0.53, 0.43, 9.5, 10.1, 10.5], "RPBE": [-0.47, 0.44, 9.3, 10.0, 10.4], "bonds_at_the_saddle": "C–H 1.51 Å", "log10_prefactor": 13.8}, {"step": "CCHCHCCHC* + H* → CCHCHCHCHC*", "times": "1/2", "rev-vdW-DF2": [-0.15, 0.73, 5.9, 7.3, 8.2], "r²SCAN+rVV10": [-0.08, 0.88, 4.3, 6.0, 7.1], "optB88-vdW": [-0.28, 0.64, 6.8, 8.0, 8.9], "RPBE": [-0.29, 0.53, 8.0, 9.0, 9.7], "bonds_at_the_saddle": "C–H 1.54 Å", "log10_prefactor": 13.7}, {"step": "CCHCHCHCHC* + H* → CHCHCHCHCHC*", "times": "1/2", "rev-vdW-DF2": [0.19, 0.55, 7.3, 8.3, 9.1], "r²SCAN+rVV10": [0.24, 0.59, 6.9, 8.0, 8.8], "optB88-vdW": [0.16, 0.56, 7.2, 8.3, 9.0], "RPBE": [0.2, 0.56, 7.2, 8.3, 9.0], "bonds_at_the_saddle": "C–H 1.59 Å", "log10_prefactor": 13.2}, {"step": "CHCHCHCHCHC* + H* → CHCHCHCHCHCH*", "times": "1/2", "rev-vdW-DF2": [0.19, 0.59, 6.9, 8.0, 8.8], "r²SCAN+rVV10": [0.3, 0.64, 6.4, 7.6, 8.5], "optB88-vdW": [0.08, 0.59, 6.9, 8.0, 8.8], "RPBE": [0.12, 0.6, 6.8, 8.0, 8.8], "bonds_at_the_saddle": "C–H 1.58 Å", "log10_prefactor": 13.2}, {"step": "CHCHCHCHCHCH* → C6H6*", "times": "1/2", "rev-vdW-DF2": [-0.84, 0.62, 6.7, 7.8, 8.7], "r²SCAN+rVV10": [-0.81, 0.68, 6.0, 7.3, 8.2], "optB88-vdW": [-0.89, 0.63, 6.6, 7.8, 8.6], "RPBE": [-0.85, 0.64, 6.4, 7.6, 8.5], "bonds_at_the_saddle": "C–C 2.04 Å", "log10_prefactor": 13.3}, {"step": "C6H6* → C6H6(g)", "times": "5/4", "rev-vdW-DF2": [2.39, 2.39, -7.8, -3.4, -0.4], "r²SCAN+rVV10": [2.81, 2.81, -12.3, -7.1, -3.5], "optB88-vdW": [2.21, 2.21, -5.9, -1.8, 1.0], "RPBE": [0.61, 0.61, 11.1, 12.2, 13.0], "log10_prefactor": 17.6}]}]}, "competing_reactions": {"fastest_steps_of_each_reactant_and_ligand": {"Rh(C2H4)2(acac)*": [{"step": "Rh(C2H4)2(acac)* → Rh(CH3C(O)CHC(CH2)O)(C2H4)2* + H*", "values": "as above"}, {"step": "Rh(C2H4)2(acac)* → Rh(C2H4)(acac)* + C2H4*", "note": "Its top is the highest of several saddles.", "rev-vdW-DF2": [-0.13, 0.38, 9.3, 10.0, 10.4], "r²SCAN+rVV10": [-0.14, 0.44, 8.7, 9.4, 10.0], "optB88-vdW": [-0.09, 0.43, 8.8, 9.6, 10.1], "RPBE": [-0.2, 0.51, 8.0, 8.9, 9.5], "bonds_at_the_saddle": "Rh–C 2.12 Å", "log10_prefactor": 13.3}, {"step": "Rh(C2H4)2(acac)* → Rh(C2H4)2* + acac*", "rev-vdW-DF2": [0.0, 0.45, 9.1, 9.9, 10.5], "r²SCAN+rVV10": [0.02, 0.56, 7.9, 8.9, 9.7], "optB88-vdW": [0.07, 0.45, 9.0, 9.9, 10.5], "RPBE": [-0.17, 0.38, 9.8, 10.5, 11.0], "bonds_at_the_saddle": "Rh–O 2.90 Å", "log10_prefactor": 13.9}, {"step": "Rh(C2H4)2(acac)* → Rh(C2H4)2(acac)(g)", "rev-vdW-DF2": [2.46, 2.46, -6.2, -1.6, 1.6], "r²SCAN+rVV10": [3.12, 3.12, -13.2, -7.4, -3.3], "optB88-vdW": [2.48, 2.48, -6.4, -1.8, 1.4], "RPBE": [-0.47, 0.0, 13.0, 13.1, 13.1], "log10_prefactor": 20.0}], "chd*": [{"step": "chd* → cyclo[CH2CHCHCHCHCH]* + H*", "values": "as above"}, {"step": "chd* → chd(g)", "rev-vdW-DF2": [2.4, 2.4, -7.2, -2.7, 0.4], "r²SCAN+rVV10": [2.81, 2.81, -11.5, -6.3, -2.7], "optB88-vdW": [2.3, 2.3, -6.1, -1.9, 1.1], "RPBE": [0.7, 0.7, 11.0, 12.2, 13.1], "log10_prefactor": 18.4}], "C2H4*": [{"step": "C2H4* → CH2CH* + H*", "rev-vdW-DF2": [-0.07, 0.45, 9.0, 9.5, 9.9], "r²SCAN+rVV10": [-0.17, 0.44, 9.0, 9.6, 10.0], "optB88-vdW": [0.08, 0.56, 7.8, 8.6, 9.1], "RPBE": [0.13, 0.62, 7.2, 8.1, 8.7], "bonds_at_the_saddle": "C–H 1.61 Å", "log10_prefactor": 13.5}, {"step": "C2H4* → C2H4(g)", "values": "as above"}, {"step": "C2H4* → 2 CH2*", "rev-vdW-DF2": [0.23, 1.23, 0.4, 2.6, 4.1], "r²SCAN+rVV10": [0.11, 1.25, 0.2, 2.4, 3.9], "optB88-vdW": [0.42, 1.32, -0.6, 1.7, 3.4], "RPBE": [0.47, 1.39, -1.3, 1.1, 2.8], "bonds_at_the_saddle": "C–C 1.97 Å", "log10_prefactor": 13.4}], "acac*": [{"step": "acac* → CH3C(O)CHC(CH2)O* + H*", "rev-vdW-DF2": [-0.29, 0.39, 10.5, 11.1, 11.4], "r²SCAN+rVV10": [-0.41, 0.32, 11.2, 11.6, 11.9], "optB88-vdW": [-0.25, 0.46, 9.8, 10.4, 10.9], "RPBE": [-0.26, 0.43, 10.1, 10.7, 11.2], "bonds_at_the_saddle": "C–H 1.42 Å", "log10_prefactor": 14.5}]}, "the_precursor_alone": {"about": "One dose and purge of the precursor on the clean face at 400 °C, in rev-vdW-DF2's simulation.", "gases_given_off_less_taken_up_per_nm2": {"H2(g)": 11, "CO(g)": 4.7, "C2H4(g)": 3.1, "Rh(C2H4)2(acac)(g)": -2.4, "C2H2(g)": 0.052, "CH2CO(g)": 0.022}, "left_on_each_nm2": {"C2*": 4.1, "C*": 1.8, "CHC*": 0.056}, "one_of_its_routes": "Rh(C2H4)2(acac)(g) → Rh(s) + 2 C2H4(g) + 2 CO(g) + 7/2 H2(g) + 3/2 C2*", "steps": [{"step": "Rh(C2H4)2(acac)(g) → Rh(C2H4)2(acac)*", "values": "as above"}, {"step": "Rh(C2H4)2(acac)* → Rh(C2H4)2* + acac*", "values": "as above"}, {"step": "acac* → CH3C(O)CHC(CH2)O* + H*", "values": "as above"}, {"step": "CH3C(O)CHC(CH2)O* → CH2C(O)CHC(CH2)O* + H*", "values": "as above"}, {"step": "CH2C(O)CHC(CH2)O* → CH2C(O)CHC(CH)O* + H*", "values": "as above"}, {"step": "CH2C(O)CHC(CH)O* → CH2C(O)CHCO* + CH*", "values": "as above"}, {"step": "Rh(C2H4)2* → Rh(C2H4)* + C2H4*", "values": "as above"}, {"step": "CH2C(O)CHCO* → CH2C(CH)O* + CO*", "values": "as above"}, {"step": "CH2C(CH)O* → CH2C(C)O* + H*", "values": "as above"}, {"step": "CH2C(C)O* → CH2CO* + C*", "values": "as above"}, {"step": "Rh(C2H4)* → Rh* + C2H4*", "values": "as above"}, {"step": "CH2CO* → CHCO* + H*", "values": "as above"}, {"step": "CHCO* → CO* + CH*", "values": "as above"}, {"step": "C2H4* → C2H4(g)", "times": "2", "values": "as above"}, {"step": "CO* → CO(g)", "times": "2", "values": "as above"}, {"step": "CH* → C* + H*", "times": "1/2", "rev-vdW-DF2": [0.28, 1.03, 3.5, 5.2, 6.4], "r²SCAN+rVV10": [0.17, 0.98, 3.9, 5.6, 6.8], "optB88-vdW": [0.35, 1.09, 2.8, 4.6, 5.9], "RPBE": [0.37, 1.1, 2.7, 4.5, 5.9], "bonds_at_the_saddle": "C–H 1.61 Å", "log10_prefactor": 14.2}, {"step": "CH* + C* → CHC*", "times": "3/2", "rev-vdW-DF2": [0.45, 1.33, -1.1, 1.3, 3.1], "r²SCAN+rVV10": [0.57, 1.42, -2.1, 0.5, 2.4], "optB88-vdW": [0.45, 1.31, -1.0, 1.5, 3.2], "RPBE": [0.42, 1.3, -0.8, 1.6, 3.3], "bonds_at_the_saddle": "C–C 2.29 Å", "log10_prefactor": 13.0}, {"step": "CHC* → C2* + H*", "times": "3/2", "rev-vdW-DF2": [0.56, 1.32, 0.6, 2.9, 4.5], "r²SCAN+rVV10": [0.49, 1.31, 0.7, 2.9, 4.5], "optB88-vdW": [0.6, 1.36, 0.2, 2.6, 4.2], "RPBE": [0.59, 1.35, 0.3, 2.6, 4.2], "bonds_at_the_saddle": "C–H 1.63 Å", "log10_prefactor": 14.5}, {"step": "2 H* → H2*, with no saddle by assumption", "times": "7/2", "values": "as above"}, {"step": "H2* → H2(g)", "times": "7/2", "values": "as above"}, {"step": "Rh* → Rh(s)", "values": "as above"}]}, "by_thermodynamics": {"about": "Each reactant's most favourable overall reaction by itself or with the film, whatever its rate, among the calculated solids and this network's gases, by rev-vdW-DF2's free energy at 300 °C.", "Rh(C2H4)2(acac)": {"reaction": "Rh(C2H4)2(acac)(g) → Rh(s) + 17/4 C(s) + CO2(g) + 15/4 CH4(g)", "electronic energy, and free energy at 200, 300 and 400 °C with each gas at 1 bar, in eV": {"rev-vdW-DF2": [-3.92, -6.36, -6.82, -7.26], "r²SCAN+rVV10": [-3.89, -6.33, -6.79, -7.23], "optB88-vdW": [-3.87, -6.32, -6.78, -7.22], "RPBE": [-3.81, -6.25, -6.71, -7.15]}, "agreement": "The functionals agree on the sign at 300 °C, where they differ by up to 0.11 eV, or 2% of its mean size."}, "chd": {"reaction": "chd(g) → 4 C(s) + 2 CH4(g)", "electronic energy, and free energy at 200, 300 and 400 °C with each gas at 1 bar, in eV": {"rev-vdW-DF2": [-2.61, -3.19, -3.29, -3.38], "r²SCAN+rVV10": [-2.76, -3.33, -3.44, -3.53], "optB88-vdW": [-2.65, -3.22, -3.32, -3.42], "RPBE": [-2.14, -2.71, -2.81, -2.91]}, "agreement": "The functionals agree on the sign at 300 °C, where they differ by up to 0.63 eV, or 20% of its mean size."}}, "decomposition_in_the_gas": {"method": "Single points in Gaussian bases in our DFT code, on PBE0-D3(BJ) structures, for the single steps that a search with the learned potential OrbMol-v2 found likeliest. Saddles have transition-state theory's rates, and bonds that break without one a ceiling, from rejoining at every collision. The rates are for 10 Pa of the vapour in 100 Pa of N2, and are forward ones alone, so less is lost where the products rejoin. Surfaces, chains and routes of several steps aren't counted, and can be far faster. Against 5 measured rates of silanes' and aluminium alkyls' eliminations at high pressure, the rates were off by a mean factor of 18.1 in ωB97M-V, 19.8 in PBE0-D3(BJ) and 86.0 in r²SCAN-D4. As free-energy barriers, in ωB97M-V, 8 differences between them of over 0.2 eV (0.68 on average) were 29% off, and 100% had the right sign. So ωB97M-V missed our pass mark (tenfold, with differences under 50% off and 85% right in sign). No transition metal's rate was checked, nor the slowing at low pressure. These rates aren't in the simulation.", "Rh(C2H4)2(acac)": {"fastest_at_400_°C": "Rh(C2H4)2(acac) → Rh(C2H4)(acac) + C2H4", "log10 of a ceiling on the calculated channels' forward rate per second at 200, 300 and 400 °C": {"ωB97M-V": [1.4, 4.4, 6.1], "PBE0-D3(BJ)": [0.0, 3.3, 5.5], "r²SCAN-D4": [-1.6, 2.0, 4.5], "ωB97M(2)": [-1.4, 2.2, 4.6], "CCSD(T)": [-1.0, 2.5, 4.9]}}, "chd": {"fastest_at_400_°C": "chd → cyclo[CH2CHCHCHCHCH] + H", "doubts": ["A molecule with a ring or a multiple bond often falls apart fastest by a shift of hydrogen, a retro-ene step or its ring's opening, which the total lacks."], "log10 of a ceiling on the calculated channels' forward rate per second at 200, 300 and 400 °C": {"ωB97M-V": [-17.9, -11.9, -7.6], "PBE0-D3(BJ)": [-15.8, -10.2, -6.2], "r²SCAN-D4": [-14.8, -9.3, -5.4], "ωB97M(2)": [-18.4, -12.3, -7.9], "CCSD(T)": [-18.5, -12.3, -8.0]}}}}, "simulated_growth": {"about": "Simulated every 25 °C. Growth is the metal's atoms a nm² in the last cycle, and counts from 0.15. It's unlimited, as in chemical vapour deposition, if it's over 30 or if a dose of the precursor by itself still deposits over a quarter as much after 200 to 1,900 s of it, on the shared steps, which lack any traps or routes that this cycle's add. That deposit may then still be changing, by tenfold or more. What one reactant deposits otherwise is named at about that share, and etching is a net loss of the metal. Such rates assume an endless supply of gas. Self-limited growth needn't be saturated, since the cycle may clear the residues that stop a reactant by itself. A window is where growth is self-limited, the metal's share of the deposit is within 9 at.% of the film's, the precursor doesn't go on depositing with its residues, and no foreign solid is named. One is named only if it's favoured at the end of every dose (in unlimited growth, of the precursor's), among the elements and the incomplete set of compounds, nearly all binary, that were calculated. The face also has to hold over one atom a nm² of each of its foreign elements, even if only in whole ligands, so a solid may be favoured within a window too. Of several, the one that gains most for each of its atoms is named, though another may be more stable. All four functionals put every checked deposition from a halide, a carbonyl or RuO4 too far uphill, by about half of its enthalpy's mean size, so a lack of growth, or etching, may be false even where they agree.", "doubt": "The precursor's carbon has no sink in the model's main runs, so any that stays shuts the face, and limits the growth by assumption. A lack of deposition by the precursor alone, or a window's upper end, is therefore no sign that it's stable. In the other limit, if its carbon can also become graphite with no barrier, which may be too easy, the precursor alone first goes on depositing at 150 °C in rev-vdW-DF2. Only bare C atoms and chains become graphite, so any other fragments can jam the face, and delay that by over 100 K.", "rev-vdW-DF2": {"outcomes": {"50 to 100 °C": "no growth of Rh, with solid C favoured", "125 to 250 °C": "self-limited growth, with solid C favoured", "275 to 650 °C": "no growth of Rh, with solid C favoured"}, "°C": [100, 150, 200, 250, 300, 350, 400], "Rh in a cycle": [0.055, 0.2, 0.2, 0.16, 0, 0, 0], "Rh from the precursor alone, with no sink for its carbon": [0, 0, 0, 0, 0, 0, 0], "Rh from the precursor alone, if its residues can form solids, and its carbon graphite, with no barrier": [0.028, 0.38, 3.2, 44, 410, 2700, 13000], "still_changing_in_the_last_cycle": "50 °C", "C left in broken ligands by its first dose": [14, 13, 10, 9.7, 10, 10, 10], "at_100_°C_where_the_cycles_give_no_growth": {"left_on_each_nm2": {"CO*": 10, "CCHCHC*": 0.18, "CH3C*": 0.18, "H*": 0.14}, "most_limiting_step": "CO* → CO(g), in the dose and purge of chd. Its barrier on the bare face is 2.10 eV. Made ten times faster both ways, it raises the growth a few cycles later from 0.054 to 0.27, the most of 24 tried that pile up no residue. Over the last 20 of 200 more cycles the mean growth is 0.23 with that haste, and 0.052 without."}}, "r²SCAN+rVV10": {"outcomes": {"50 to 125 °C": "no growth of Rh, with solid C favoured", "150 °C": "self-limited growth, with solid C favoured", "175 °C": "no growth of Rh, with solid C favoured", "200 °C": "no growth of Rh", "225 °C": "self-limited growth", "250 °C": "self-limited growth, with solid C favoured", "275 to 650 °C": "no growth of Rh, with solid C favoured"}, "°C": [100, 150, 200, 250, 300, 350, 400], "Rh in a cycle": [0.0096, 0.15, 0.11, 0.2, 0.026, 0, 0], "Rh from the precursor alone, with no sink for its carbon": [0, 0, 0, 0, 0, 0.0064, 0.0066], "Rh from the precursor alone, if its residues can form solids, and its carbon graphite, with no barrier": [0.016, 0.027, 1.5, 25, 250, 1800, 8900], "C left in broken ligands by its first dose": [16, 15, 12, 12, 11, 11, 12], "at_125_°C_where_the_cycles_give_no_growth": {"left_on_each_nm2": {"CO*": 11, "H*": 4.0, "CH3C*": 0.41, "CH*": 0.15}, "most_limiting_step": "CO* → CO(g), in the dose and purge of chd. Its barrier on the bare face is 2.30 eV. Made ten times faster both ways, it raises the growth a few cycles later from 0.053 to 0.22, the most of 25 tried that pile up no residue. Over the last 20 of 200 more cycles the mean growth is 0.2 with that haste, and 0.051 without."}}, "optB88-vdW": {"outcomes": {"50 to 100 °C": "no growth of Rh, with solid C favoured", "125 to 250 °C": "self-limited growth, with solid C favoured", "275 to 650 °C": "no growth of Rh, with solid C favoured"}, "°C": [100, 150, 200, 250, 300, 350, 400], "Rh in a cycle": [0.09, 0.25, 0.36, 0.36, 0, 0, 0], "Rh from the precursor alone, with no sink for its carbon": [0, 0, 0, 0.0062, 0.011, 0.013, 0.017], "Rh from the precursor alone, if its residues can form solids, and its carbon graphite, with no barrier": [0.0087, 0.78, 13, 170, 1400, 8500, 39000], "where_the_layer_swings_from_cycle_to_cycle_so_that_the_last_ones'_mean_is_given": "500 to 525 °C", "C left in broken ligands by its first dose": [15, 13, 12, 11, 11, 11, 11], "at_100_°C_where_the_cycles_give_no_growth": {"left_on_each_nm2": {"CO*": 8.4, "CH3C*": 1.2, "CHCCHCHC*": 0.27, "CH*": 0.093}, "most_limiting_step": "CO* → CO(g), in the dose and purge of chd. Its barrier on the bare face is 2.00 eV. Made ten times faster both ways, it raises the growth a few cycles later from 0.09 to 0.38, the most of 24 tried that pile up no residue. Over the last 20 of 200 more cycles the mean growth is 0.22 with that haste, and 0.091 without."}}, "RPBE": {"outcomes": {"50 to 325 °C": "no growth of Rh", "350 to 650 °C": "no growth of Rh, with solid C favoured"}, "°C": [100, 150, 200, 250, 300, 350, 400], "Rh in a cycle": [0, 0, 0, 0, 0, 0, 0], "Rh from the precursor alone, with no sink for its carbon": [0, 0, 0, 0, 0, 0, 0], "Rh from the precursor alone, if its residues can form solids, and its carbon graphite, with no barrier": [0, 0, 0, 0, 0, 0, 0], "C left in broken ligands by its first dose": [0, 0, 0, 0, 0, 0, 0], "at_400_°C_where_the_cycles_give_no_growth": {"left_on_each_nm2": {"C*": 1.1}, "most_limiting_step": "The face is still slowly filling with C, of which the doses remove less than they bring."}}, "rev-vdW-DF2, if every adsorbate crowds every other": {"50 to 125 °C": "no growth of Rh, with solid C favoured", "150 to 275 °C": "self-limited growth, with solid C favoured", "300 to 650 °C": "no growth of Rh, with solid C favoured"}}, "one_simulated_cycle": {"about": "Cycle 40 of rev-vdW-DF2's simulation at 200 °C, on each nm². Only the largest amounts are given.", "doses": [{"dose": "Rh(C2H4)2(acac)", "gases_given_off_less_taken_up": {"H2(g)": 0.53, "C2H4(g)": 0.4, "CO(g)": 0.37, "Rh(C2H4)2(acac)(g)": -0.2}, "left_after_its_purge": {"CCHCHCCHC*": 2.5, "CCHCHC*": 0.73}}, {"dose": "chd", "gases_given_off_less_taken_up": {"chd(g)": -14000000, "C6H6(g)": 14000000, "H2(g)": 14000000, "cyclo[CH2CH2CH2CH2CHCH](g)": 2.8, "CH4(g)": 0.055, "CO(g)": 0.031}, "left_after_its_purge": {"CCHCHCCHC*": 2.3, "CCHCHC*": 0.87, "C*": 0.19, "CH*": 0.078}}]}, "simulated_window_up_to_400_°C": {"rev-vdW-DF2": "none", "r²SCAN+rVV10": "225 °C", "optB88-vdW": "none", "RPBE": "none", "agreement": "The functionals disagree on whether there is one.", "rev-vdW-DF2, if every adsorbate crowds every other": "none", "what the precursor's own deposition leaves of each window if its carbon can also become graphite with no barrier": {"r²SCAN+rVV10": "none"}, "self-limited growth, without the window's other conditions": {"rev-vdW-DF2": "125 to 250 °C", "r²SCAN+rVV10": "150 and 225 to 250 °C", "optB88-vdW": "125 to 250 °C", "RPBE": "none"}}}